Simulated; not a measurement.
{"formula": "CsCeCl5", "space_group": "C2/c", "property": "band gap", "method": {"name": "HSE06, without phonons or spin–orbit coupling, but for the values that name the coupling", "program": "dft", "known_error": "In our three tests on gaps that end in an empty f level, HSE06 without spin–orbit coupling lay 0 to 1.1 eV above the measured optical gap."}, "notes": ["HSE06's band edges were sought on its k-mesh, at points where the ground state's bands lie at or near their edges, and where its own levels pointed to a narrower gap. So a place that symmetry doesn't fix is usually taken from those bands, and is only rough.", "The change that spin–orbit coupling makes to the gap is from HSE06 made self-consistent with it.", "Coordinates of k are in the reciprocal axes of the conventional cell."], "caution": "The crystal's structure or ground state is in some doubt; see the notes after the results.", "structure": {"cell": {"a": 12.028, "b": 7.427, "c": 11.139, "beta": 116.5}, "sites": [["Cs", "4e", 0, 0.502, 0.25], ["Ce", "4a", 0, 0, 0], ["Cl", "4e", 0, 0.0132, 0.25], ["Cl", "8f", 0.1438, 0.2771, 0.0636], ["Cl", "8f", 0.1794, 0.2249, 0.5991]], "relaxed_in": "r²SCAN+rVV10", "starting_structure": "a calculated one from the Alexandria database"}, "values": {"band_gap_eV": 2.92, "gap_type": "indirect, but nearly direct", "valence_top_at": "near k = (0.32, 0, 0.21)", "conduction_bottom_at": "Γ", "least_direct_gap_eV": 2.94, "least_direct_gap_at": "near k = (0.32, 0, 0.21)", "band_gap_with_spin_orbit_eV": 2.77, "least_direct_gap_with_spin_orbit_eV": 2.79}, "ground_state": {"method": "r²SCAN+rVV10", "program": "dft", "energy_above_hull_meV_per_atom": 57, "band_gap_eV": 1.67, "magnetic_order": "none"}, "notes_on_the_results": {"notes": ["At their nearest, the two edges' k-points lie 0.27 Å⁻¹ apart.", "The remaining notes are on the crystal's structure and ground state.", "The crystal's relaxation moved far from the starting structure."]}, "run_times": {"this_property": ["HSE06 single point with band energies, 2 runs (14 atoms): 92 s (15 k-points, bands at 7 k-points) and 24 min (24 k-points, bands at 5 k-points) on 16 vCPUs (AMD EPYC).", "r²SCAN+SOC single point with band energies (14 atoms, 15 k-points, with a search for the band edges over many further k-points): 16 s on 16 vCPUs (AMD EPYC).", "HSE06+SOC single point with band energies (14 atoms, 15 k-points, bands at 3 k-points): 6.5 min on 32 vCPUs (AMD EPYC).", "r²SCAN single point, 2 runs (14 atoms): 8 s (24 k-points) and 13 s (84 k-points) on 4 vCPUs (AMD EPYC).", "r²SCAN single point with band energies, 2 runs (14 atoms, 24 k-points): 6 s (bands at 30 k-points) and 12 s (bands at 79 k-points) on 16 vCPUs (AMD EPYC).", "Together these used 10 vCPU-hours."]}}